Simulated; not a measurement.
{"series": "Core levels after adsorption of the dimethylaminosilanes on bare NiSi(010), in the setting Pnma, whose b is the shortest axis", "what_changes": "the number of amino groups", "about": "These values are gathered from the members' own records, and the series may have further members that aren't given here. A pair of members is compared in the methods that have both. The methods disagree on it if two put it in opposite orders, each by more than any stated margin, and it's otherwise too close to tell if one is within that margin. Signs are counted likewise. A percentage is null where the mean size is within the margin. Agreement between methods doesn't show that they're right.", "quantities": [{"quantity": "Si 2p3/2 binding energy from the Fermi level, in eV", "methods_and_checks": ["Plane-wave PAW DFT in VASP 6.6.1, as the difference of total energies with and without a core hole, corrected on a surface for the hole's periodic images. Each functional takes the same structure, which r²SCAN+rVV10 in our DFT code relaxed, mostly from a learned potential's proposal. Each element's binding energies are tied to one measured line, so the functionals' agreement on their size shows little, and it's their changes between members that test them. The runs have a frozen core, and on our test molecules r²SCAN's 2p shifts of Al, Si, P and S were on average 6 to 7% larger than all-electron PySCF's, by up to 0.6 eV, and some metals' were off by as large a share or more. A small shift whose initial- and final-state parts nearly cancel can be off by a larger one. A member with unlike atoms of an element gives the sort that its note names. Unless the quantity names an element, that atom can be of another element from one member to the next, as the one that binds comes first. Outside metals each face has its own zero, its vacuum level, so a change of binding energy between faces includes that of their potentials, and spectra wouldn't show it as it stands. Members can differ in their site and coverage, and their own records have the known errors."], "members": [{"member": "SiH4", "note": "2p3/2 of Si in SiH4, bonded to 4 H, and to 2 Ni of the surface; its sort is unchecked against measurements", "r²SCAN": 100.16, "RPBE": 100.19, "PBEsol": 100.19}, {"member": "SiH3(NMe2)", "note": "2p3/2 of Si in SiH3(NMe2), bonded to 3 H and N, and to 2 Ni of the surface; its sort is unchecked against measurements", "r²SCAN": 101.04, "RPBE": 101.02, "PBEsol": 101.02}, {"member": "SiH2(NMe2)2", "note": "2p3/2 of Si in SiH2(NMe2)2, bonded to 2 H and 2 N, and to 2 Ni of the surface; its sort is unchecked against measurements", "r²SCAN": 101.13, "RPBE": 101.11, "PBEsol": 101.09}, {"member": "SiH(NMe2)3", "note": "2p3/2 of Si in SiH(NMe2)3, bonded to 3 N and H, and to Ni of the surface; its sort is unchecked against measurements", "r²SCAN": 101.5, "RPBE": 101.45, "PBEsol": 101.41}], "agreement": {"margin": 0.1, "all methods": {"on_each_member's_sign": {"agree": 4, "disagree": 0}, "on_each_pair's_order": {"agree": 5, "disagree": 0, "too_close_to_tell": 1}}, "RPBE against r²SCAN": {"on_each_member's_sign": {"agree": 4, "disagree": 0}, "on_each_pair's_order": {"agree": 5, "disagree": 0, "too_close_to_tell": 1}, "mean_difference": -0.015, "mean_absolute_difference_as_percent_of_the_mean_size": 0.0, "mean_absolute_difference_in_changes_between_members_as_percent_of_their_mean_size": 5.8}, "PBEsol against r²SCAN": {"on_each_member's_sign": {"agree": 4, "disagree": 0}, "on_each_pair's_order": {"agree": 5, "disagree": 0, "too_close_to_tell": 1}, "mean_difference": -0.03, "mean_absolute_difference_as_percent_of_the_mean_size": 0.0, "mean_absolute_difference_in_changes_between_members_as_percent_of_their_mean_size": 9.2}}}, {"quantity": "shift of the named atom's line from the free molecule's, in eV", "methods_and_checks": ["Plane-wave PAW DFT in VASP 6.6.1, as the difference of total energies with and without a core hole, corrected on a surface for the hole's periodic images. Each functional takes the same structure, which r²SCAN+rVV10 in our DFT code relaxed, mostly from a learned potential's proposal. Each element's binding energies are tied to one measured line, so the functionals' agreement on their size shows little, and it's their changes between members that test them. The runs have a frozen core, and on our test molecules r²SCAN's 2p shifts of Al, Si, P and S were on average 6 to 7% larger than all-electron PySCF's, by up to 0.6 eV, and some metals' were off by as large a share or more. A small shift whose initial- and final-state parts nearly cancel can be off by a larger one. A member with unlike atoms of an element gives the sort that its note names. Unless the quantity names an element, that atom can be of another element from one member to the next, as the one that binds comes first. Outside metals each face has its own zero, its vacuum level, so a change of binding energy between faces includes that of their potentials, and spectra wouldn't show it as it stands. Members can differ in their site and coverage, and their own records have the known errors."], "members": [{"member": "SiH4", "note": "2p3/2 of Si in SiH4, bonded to 4 H, and to 2 Ni of the surface; counted from free SiH4's Si bonded to 4 H; its sort is unchecked against measurements", "r²SCAN": -2.22, "RPBE": -2.37, "PBEsol": -2.18}, {"member": "SiH3(NMe2)", "note": "2p3/2 of Si in SiH3(NMe2), bonded to 3 H and N, and to 2 Ni of the surface; counted from free SiH3(NMe2)'s Si bonded to 3 H and N; its sort is unchecked against measurements", "r²SCAN": -0.95, "RPBE": -1.11, "PBEsol": -0.93}, {"member": "SiH2(NMe2)2", "note": "2p3/2 of Si in SiH2(NMe2)2, bonded to 2 H and 2 N, and to 2 Ni of the surface; counted from free SiH2(NMe2)2's Si bonded to 2 H and 2 N; its sort is unchecked against measurements", "r²SCAN": -0.48, "RPBE": -0.61, "PBEsol": -0.46}, {"member": "SiH(NMe2)3", "note": "2p3/2 of Si in SiH(NMe2)3, bonded to 3 N and H, and to Ni of the surface; counted from free SiH(NMe2)3's Si bonded to H and 3 N; its sort is unchecked against measurements", "r²SCAN": 0.06, "RPBE": -0.08, "PBEsol": 0.05}], "agreement": {"margin": 0.1, "all methods": {"on_each_member's_sign": {"agree": 3, "disagree": 0, "too_close_to_tell": 1}, "on_each_pair's_order": {"agree": 6, "disagree": 0}}, "RPBE against r²SCAN": {"on_each_member's_sign": {"agree": 3, "disagree": 0, "too_close_to_tell": 1}, "on_each_pair's_order": {"agree": 6, "disagree": 0}, "mean_difference": -0.145, "mean_absolute_difference_as_percent_of_the_mean_size": 15.6, "mean_absolute_difference_in_changes_between_members_as_percent_of_their_mean_size": 1.4}, "PBEsol against r²SCAN": {"on_each_member's_sign": {"agree": 3, "disagree": 0, "too_close_to_tell": 1}, "on_each_pair's_order": {"agree": 6, "disagree": 0}, "mean_difference": 0.0175, "mean_absolute_difference_as_percent_of_the_mean_size": 2.4, "mean_absolute_difference_in_changes_between_members_as_percent_of_their_mean_size": 2.1}}}, {"quantity": "shift from the substrate's own line, of a surface atom that the species has changed, in eV", "methods_and_checks": ["Plane-wave PAW DFT in VASP 6.6.1, as the difference of total energies with and without a core hole, corrected on a surface for the hole's periodic images. Each functional takes the same structure, which r²SCAN+rVV10 in our DFT code relaxed, mostly from a learned potential's proposal. Each element's binding energies are tied to one measured line, so the functionals' agreement on their size shows little, and it's their changes between members that test them. The runs have a frozen core, and on our test molecules r²SCAN's 2p shifts of Al, Si, P and S were on average 6 to 7% larger than all-electron PySCF's, by up to 0.6 eV, and some metals' were off by as large a share or more. A small shift whose initial- and final-state parts nearly cancel can be off by a larger one. A member with unlike atoms of an element gives the sort that its note names. Unless the quantity names an element, that atom can be of another element from one member to the next, as the one that binds comes first. Outside metals each face has its own zero, its vacuum level, so a change of binding energy between faces includes that of their potentials, and spectra wouldn't show it as it stands. Members can differ in their site and coverage, and their own records have the known errors."], "members": [{"member": "SiH4", "note": "2p3/2 of surface Ni bonded to H and 5 Si, and to Si of the species; its sort is unchecked against measurements", "r²SCAN": -0.51, "RPBE": -0.48, "PBEsol": -0.46}, {"member": "SiH3(NMe2)", "note": "2p3/2 of surface Ni bonded to H and 4 Si, and to Si of the species; its sort is unchecked against measurements", "r²SCAN": 0.02, "RPBE": 0.01, "PBEsol": 0.01}, {"member": "SiH2(NMe2)2", "note": "2p3/2 of surface Ni bonded to H and 4 Si, and to Si of the species; its sort is unchecked against measurements", "r²SCAN": -0.03, "RPBE": -0.04, "PBEsol": -0.04}, {"member": "SiH(NMe2)3", "note": "2p3/2 of surface Ni bonded to H and 4 Si, and to Si of the species; its sort is unchecked against measurements", "r²SCAN": 0.07, "RPBE": 0.06, "PBEsol": 0.05}], "agreement": {"margin": 0.1, "all methods": {"on_each_member's_sign": {"agree": 1, "disagree": 0, "too_close_to_tell": 3}, "on_each_pair's_order": {"agree": 3, "disagree": 0, "too_close_to_tell": 3}}, "RPBE against r²SCAN": {"on_each_member's_sign": {"agree": 1, "disagree": 0, "too_close_to_tell": 3}, "on_each_pair's_order": {"agree": 3, "disagree": 0, "too_close_to_tell": 3}, "mean_difference": 0.0, "mean_absolute_difference_as_percent_of_the_mean_size": 9.5, "mean_absolute_difference_in_changes_between_members_as_percent_of_their_mean_size": 6.7}, "PBEsol against r²SCAN": {"on_each_member's_sign": {"agree": 1, "disagree": 0, "too_close_to_tell": 3}, "on_each_pair's_order": {"agree": 3, "disagree": 0, "too_close_to_tell": 3}, "mean_difference": 0.0025, "mean_absolute_difference_as_percent_of_the_mean_size": 14.3, "mean_absolute_difference_in_changes_between_members_as_percent_of_their_mean_size": 11.7}}}, {"quantity": "N 1s binding energy from the Fermi level, in eV", "methods_and_checks": ["Plane-wave PAW DFT in VASP 6.6.1, as the difference of total energies with and without a core hole, corrected on a surface for the hole's periodic images. Each functional takes the same structure, which r²SCAN+rVV10 in our DFT code relaxed, mostly from a learned potential's proposal. Each element's binding energies are tied to one measured line, so the functionals' agreement on their size shows little, and it's their changes between members that test them. The runs have a frozen core, and on our test molecules r²SCAN's 2p shifts of Al, Si, P and S were on average 6 to 7% larger than all-electron PySCF's, by up to 0.6 eV, and some metals' were off by as large a share or more. A small shift whose initial- and final-state parts nearly cancel can be off by a larger one. A member with unlike atoms of an element gives the sort that its note names. Unless the quantity names an element, that atom can be of another element from one member to the next, as the one that binds comes first. Outside metals each face has its own zero, its vacuum level, so a change of binding energy between faces includes that of their potentials, and spectra wouldn't show it as it stands. Members can differ in their site and coverage, and their own records have the known errors."], "members": [{"member": "SiH3(NMe2)", "note": "1s of N in SiH3(NMe2), bonded to 2 C and Si, and to Si of the surface; its sort is unchecked against measurements", "r²SCAN": 400.09, "RPBE": 400.07, "PBEsol": 400.2}, {"member": "SiH2(NMe2)2", "note": "1s of N in SiH2(NMe2)2, bonded to 2 C and Si, and to Si of the surface; its sort is unchecked against measurements", "r²SCAN": 399.96, "RPBE": 399.94, "PBEsol": 400.06}, {"member": "SiH(NMe2)3", "note": "1s of N in SiH(NMe2)3, bonded to 2 C and Si, and to Si of the surface; its sort is unchecked against measurements", "r²SCAN": 399.81, "RPBE": 399.79, "PBEsol": 399.91}], "agreement": {"margin": 0.1, "all methods": {"on_each_member's_sign": {"agree": 3, "disagree": 0}, "on_each_pair's_order": {"agree": 3, "disagree": 0}}, "RPBE against r²SCAN": {"on_each_member's_sign": {"agree": 3, "disagree": 0}, "on_each_pair's_order": {"agree": 3, "disagree": 0}, "mean_difference": -0.02, "mean_absolute_difference_as_percent_of_the_mean_size": 0.0, "mean_absolute_difference_in_changes_between_members_as_percent_of_their_mean_size": 0.0}, "PBEsol against r²SCAN": {"on_each_member's_sign": {"agree": 3, "disagree": 0}, "on_each_pair's_order": {"agree": 3, "disagree": 0}, "mean_difference": 0.103, "mean_absolute_difference_as_percent_of_the_mean_size": 0.0, "mean_absolute_difference_in_changes_between_members_as_percent_of_their_mean_size": 3.6}}}, {"quantity": "C 1s binding energy from the Fermi level, in eV", "methods_and_checks": ["Plane-wave PAW DFT in VASP 6.6.1, as the difference of total energies with and without a core hole, corrected on a surface for the hole's periodic images. Each functional takes the same structure, which r²SCAN+rVV10 in our DFT code relaxed, mostly from a learned potential's proposal. Each element's binding energies are tied to one measured line, so the functionals' agreement on their size shows little, and it's their changes between members that test them. The runs have a frozen core, and on our test molecules r²SCAN's 2p shifts of Al, Si, P and S were on average 6 to 7% larger than all-electron PySCF's, by up to 0.6 eV, and some metals' were off by as large a share or more. A small shift whose initial- and final-state parts nearly cancel can be off by a larger one. A member with unlike atoms of an element gives the sort that its note names. Unless the quantity names an element, that atom can be of another element from one member to the next, as the one that binds comes first. Outside metals each face has its own zero, its vacuum level, so a change of binding energy between faces includes that of their potentials, and spectra wouldn't show it as it stands. Members can differ in their site and coverage, and their own records have the known errors."], "members": [{"member": "SiH3(NMe2)", "note": "1s of C in SiH3(NMe2), bonded to 3 H and N; its sort is unchecked against measurements", "r²SCAN": 286.02, "RPBE": 285.97, "PBEsol": 285.94}, {"member": "SiH2(NMe2)2", "note": "1s of C in SiH2(NMe2)2, bonded to 3 H and N; its own record has a doubt; its sort is unchecked against measurements. With a hole in every cell the work function is under 2 eV, so the species probably draws too many electrons.", "r²SCAN": 286.54, "RPBE": 286.52, "PBEsol": 286.47}, {"member": "SiH(NMe2)3", "note": "1s of C in SiH(NMe2)3, bonded to 3 H and N; its own record has a doubt; its sort is unchecked against measurements. With a hole in every cell the work function is under 2 eV, so the species probably draws too many electrons.", "r²SCAN": 286.69, "RPBE": 286.57, "PBEsol": 286.57}], "agreement": {"margin": 0.1, "all methods": {"on_each_member's_sign": {"agree": 3, "disagree": 0}, "on_each_pair's_order": {"agree": 2, "disagree": 0, "too_close_to_tell": 1}}, "RPBE against r²SCAN": {"on_each_member's_sign": {"agree": 3, "disagree": 0}, "on_each_pair's_order": {"agree": 2, "disagree": 0, "too_close_to_tell": 1}, "mean_difference": -0.0633, "mean_absolute_difference_as_percent_of_the_mean_size": 0.0, "mean_absolute_difference_in_changes_between_members_as_percent_of_their_mean_size": 14.9}, "PBEsol against r²SCAN": {"on_each_member's_sign": {"agree": 3, "disagree": 0}, "on_each_pair's_order": {"agree": 2, "disagree": 0, "too_close_to_tell": 1}, "mean_difference": -0.09, "mean_absolute_difference_as_percent_of_the_mean_size": 0.0, "mean_absolute_difference_in_changes_between_members_as_percent_of_their_mean_size": 7.5}}}]}